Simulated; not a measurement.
{"formula": "Ti3O3N2", "space_group": "Cmc2_1", "property": "lattice thermal conductivity", "of": {"temperature_K": 300}, "method": {"name": "the phonons' Boltzmann equation with three-phonon, four-phonon and isotope scattering, and wave-like tunnelling between branches, on forces from r²SCAN", "program": "The DFT code, phono3py 4.13 and FourPhonon 1.3, with our own scripts for the force constants", "known_error": "In our test of r²SCAN near 300 K on 44 crystals that are bonded in three dimensions, it lay typically 13% above single crystals' measured values and 50% above polycrystals', and one in ten was off by a factor of 2."}, "notes": ["The crystal is taken as perfectly ordered, and any mixing of its elements on one kind of site, as in a solid solution, would usually lower the conductivity, and greatly if their masses differ widely.", "The conductivity is a mean over directions, for the perfect lattice as it is at 0 K, whether or not that survives to this temperature.", "The force constants were fitted to the forces in 86 randomly displaced supercells, with Born charges found by perturbation theory with r²SCAN.", "The strongest bonds set the cubic forces' share, which says little of a loosely held atom.", "The carriers' medians are weighted by the heat that each mode carries, and that of the free path needn't be the product of the other two. These medians follow whichever modes still carry the heat, so more scattering can raise them.", "Branches are counted from the lowest at each wavevector.", "The phonons' mesh has 550 wavevectors, and a listed mode's share of the heat is that of all its equivalent wavevectors together. The modes nearest Γ also stand for the longer waves that the mesh misses, so their shares, and those of the lowest frequencies, depend on the mesh.", "Tunnelling between branches is in the conductivity, and is left out of the shares of the heat and of the medians.", "An element's sites are numbered in the order in which the structure lists them.", "Wavevectors q are in the reciprocal axes of the conventional cell.", "The remaining notes are on the crystal's structure and ground state.", "The gap in r²SCAN is typically 20 to 30% too narrow, by our tests."], "structure": {"cell": {"a": 3.74, "b": 9.86, "c": 9.971}, "sites": [["Ti", "4a", 0, 0.1339, 0], ["Ti", "4a", 0, 0.1345, 0.3908], ["Ti", "4a", 0, 0.1946, 0.6954], ["O", "4a", 0, 0.0454, 0.8222], ["O", "4a", 0, 0.246, 0.1805], ["O", "4a", 0, 0.3139, 0.5188], ["N", "4a", 0, 0.0463, 0.5585], ["N", "4a", 0, 0.3029, 0.8645]], "relaxed_in": "r²SCAN", "starting_structure": "a calculated one from the Materials Project"}, "values": {"conductivity_W_per_m_K": 8.3, "conductivity_by_axis_W_per_m_K": {"a": 9.1, "b": 7.5, "c": 8.5}, "isotopically_pure_conductivity_W_per_m_K": 8.4, "conductivity_in_100_nm_grains_W_per_m_K": 5.2, "conductivity_by_axis_within_one_100_nm_grain_W_per_m_K": {"a": 6.0, "b": 4.4, "c": 5.1}, "frequency_below_which_heat_is_carried_in_100_nm_grains_cm-1": {"50%": 107, "90%": 322}, "percent_of_heat_by_the_lowest_three_branches_in_100_nm_grains": 62, "lattice_thermal_diffusivity_mm2_per_s": 3.2, "isochoric_heat_capacity_MJ_per_m3_K": 2.61, "heat_carriers": {"median_free_path_nm": 51, "median_speed_km_per_s": 4.1, "median_lifetime_ps": 9.4, "percent_of_heat_capacity_that_carries_half_the_heat": 0.47}, "frequency_below_which_heat_is_carried_cm-1": {"50%": 75, "90%": 253}, "percent_of_heat_by_frequency_cm-1": {"0 to 50": 27, "50 to 100": 39, "100 to 150": 16, "150 to 200": 3, "200 to 250": 4, "250 to 300": 3, "300 to 350": 2, "over 350": 5}, "percent_of_heat_by_branch": {"1": 35, "2": 26, "3": 16, "4": 3, "5": 3, "6": 1, "7 to 48": 17}, "modes_that_carry_the_most_heat": [{"branch": 1, "at": "q = (1/11, 0, 0)", "equivalent_wavevectors": 2, "frequency_cm-1": 29, "speed_km_per_s": 3.8, "lifetime_ps": 150, "percent_of_heat": 4.9}, {"branch": 1, "at": "q = (0, 1/5, 1/5)", "equivalent_wavevectors": 4, "frequency_cm-1": 43, "speed_km_per_s": 4.7, "lifetime_ps": 69, "percent_of_heat": 4.8}, {"branch": 1, "at": "q = (0, 1/5, 0)", "equivalent_wavevectors": 2, "frequency_cm-1": 24, "speed_km_per_s": 3.5, "lifetime_ps": 210, "percent_of_heat": 4.7}, {"branch": 2, "at": "q = (0, 0, 1/5)", "equivalent_wavevectors": 2, "frequency_cm-1": 36, "speed_km_per_s": 5.2, "lifetime_ps": 94, "percent_of_heat": 4.5}, {"branch": 2, "at": "q = (1/11, 1/5, 1/5)", "equivalent_wavevectors": 8, "frequency_cm-1": 63, "speed_km_per_s": 4.9, "lifetime_ps": 23, "percent_of_heat": 3.4}, {"branch": 2, "at": "q = (1/11, 0, 0)", "equivalent_wavevectors": 2, "frequency_cm-1": 42, "speed_km_per_s": 4.9, "lifetime_ps": 60, "percent_of_heat": 3.3}, {"branch": 3, "at": "q = (0, 1/5, 0)", "equivalent_wavevectors": 2, "frequency_cm-1": 62, "speed_km_per_s": 9.1, "lifetime_ps": 17, "percent_of_heat": 2.5}, {"branch": 2, "at": "q = (0, 1/5, 1/5)", "equivalent_wavevectors": 4, "frequency_cm-1": 52, "speed_km_per_s": 5.3, "lifetime_ps": 26, "percent_of_heat": 2.3}], "heat_capacity_weighted_anharmonic_linewidth_percent_of_frequency": 2.7, "cubic_forces_at_classical_thermal_displacements_percent_of_harmonic": 13, "four_phonon_percent_of_heat_carrying_phonons_scattering": 8, "tunnelling_percent_of_conductivity": 9}, "ground_state": {"method": "r²SCAN", "program": "dft", "energy_above_hull_meV_per_atom": 60, "magnetic_order": "none"}, "notes_on_the_results": {"notes": ["The conductivity would be 8% higher without four-phonon scattering, and unchanged in the relaxation-time approximation.", "Our own correction for the longest sound waves, which phono3py's mesh samples poorly, gives 16% of the conductivity.", "The grains' walls are taken to scatter every phonon. The conductivity in grains includes 0.73 W/(m K) of tunnelling, which was calculated again with the walls' scattering added to the modes' widths. The values by axis within one grain include tunnelling.", "Tunnelling isn't calculated again for the mean values without four-phonon scattering and with one isotope of each element, but is held at 0.73 W/(m K).", "By the fitted force constants, the lowest optical mode at Γ is 130 cm⁻¹, moving the atoms mostly along b, with 60% of its kinetic energy on Ti (31% on Ti2 and 29% on Ti1), 22% on O (12% on O3) and 18% on N; and the lowest mode of the waves that double the cell, at q = (0, 0, 1/2), is 80 cm⁻¹, moving the atoms mostly along b, with 67% of its kinetic energy on Ti (23% on Ti3 and 23% on Ti1), 21% on O and 12% on N. A mode can be low because its atoms are heavy, so these shares needn't show which atom is held most loosely.", "A separate calculation of its harmonic spectrum, by frozen waves, found no imaginary mode at its own wavevectors.", "The remaining notes are on the crystal's structure and ground state.", "Another structure of this formula, one from the Materials Project in space group Cm, lies 49 meV per atom below the crystal."]}, "run_times": {"this_property": ["Drawing of randomly displaced supercells: 2 s on 4 vCPUs (Intel Xeon).", "r²SCAN single point, 84 runs: from 7 s (48 atoms, 12 k-points) to 21 s (80 atoms, 8 k-points) on 16 vCPUs (AMD EPYC), summing to 17 min.", "r²SCAN single point, 6 runs (48 atoms): from 13 s (2×2×2 k-mesh) to 16 s (8 k-points) on 4 vCPUs (AMD EPYC), summing to 92 s.", "r²SCAN DFPT permittivity and Born charges with their ground state (16 atoms, 80 k-points, further k-points of its own for the field's response): 15 s on 16 vCPUs (AMD EPYC).", "phono3py and FourPhonon, phonon Boltzmann transport with three-phonon scattering and randomly sampled four-phonon processes, after a fit of force constants to given forces (16 atoms, 550 three-phonon q-points): 4.0 min on 16 vCPUs (AMD EPYC).", "Together these used 5.7 vCPU-hours."]}}